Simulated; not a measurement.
{"material": "Al0.75Sc0.25N with Ca on 6.25% of the cation sites and compensating vacancies on 2.08% of the N sites, stress-free", "series": ["Wurtzites with 3 Ca on cation sites and 1 anion vacancy, in a cell of 48 formula units, stress-free: the host changes", "Al0.75Sc0.25N with 3 X on cation sites and 1 anion vacancy, in a cell of 48 formula units, stress-free: the element X changes", "Al0.75Sc0.25N with 3n Ca on cation sites and n anion vacancies, in a cell of 48 formula units, stress-free: the number n changes"], "method": "Plane-wave PAW DFT in our DFT code, with static nuclei, in a neutral periodic cell of 48 formula units, Al33Sc12Ca3N47. Structures were searched with the learned potential PET-MAD, which also proposed the steps, and relaxed on r²SCAN+rVV10's forces at the k-point (¼, ¼, ¼). Values in r²SCAN, PBEsol and LDA are each relaxed again in that functional, on its own lattice, and HSE06's are single points on the r²SCAN+rVV10 structures. Energies, gaps and charges are taken on four k-points that include Γ, after a search for lower electronic states, which also tries spin in the main method, and in the others if the gap is narrow. A gap is between the last filled and the first empty level there, a defect's included. The smooth cutoff is centred at 570 eV, or 510 eV in HSE06. The cell's size and c/a are free, and it keeps its hexagonal or cubic shape. The cations are in one fixed quasi-random arrangement. Coordinations are Hoppe's effective ones, with their weighted bond lengths. PET-MAD tried each compensating vacancy or guest anion on each site in turn, separately in each stress-free phase. The layered structure is the wurtzite's own cell, relaxed with each column's mean buckling held at zero, so it needn't be a minimum. Rock salt and zinc blende have a quasi-random arrangement of their own. Two cells' levels are lined up by the mean electrostatic potential at their N atoms. There is no vibrational, surface or interface energy.", "known_errors": ["The checks against measurements give mean differences, for r²SCAN+rVV10 unless another method is named. Our marks were set beforehand. A value's is in brackets, and changes between compositions or stresses have to be within 50% of their size, with 80% going the right way.", "The lattice constant a, against AlScN and GaScN films: 0.8% off on 13 values (mark 1%); the changes are 31% off; 9 of 9 go the right way. This met our marks.", "The ratio c/a, against AlScN, AlBN, GaScN and ZnMgO films: 0.9% off on 20 values (mark 1.5%); the changes are 33% off; 12 of 12 go the right way. This met our marks.", "The HSE06 gap, against AlScN, AlBN, AlYN and ZnMgO films: 12% off on 13 values (mark 10%); the changes are 39% off; 7 of 8 go the right way. This missed our marks.", "The dopant's share past which rock salt is lower than wurtzite, against where it first appears in films: 33% off on 4 values (mark 25%). This missed our marks. It's 49% against 35 to 40% in AlScN, 37% against 58% in ZnMgO, and 19% against 30% in AlCrN.", "Other dopants weren't checked, nor the effects of vacancies or strain.", "VASP's r²SCAN+rVV10 differs by 1% on 7 energies (of 339 meV per formula unit on average).", "In undoped crystals, on 33 energies (of 350 meV per formula unit on average), the differences from the RPA are 3% for r²SCAN+rVV10, 5% for r²SCAN, 9% for PBEsol, 6% for LDA and 4% for HSE06.", "A doped cell's stress-free phases are searched twice, the second time harder. So a lower form may remain.", "Another quasi-random arrangement of the dopants changed 36 energies between phases by 5% on average, and 27 meV per formula unit at most."], "energy_over_the_wurtzite_phase_meV_per_formula_unit": {"layered hexagonal (held flat)": {"r²SCAN+rVV10": 83.5, "r²SCAN": 92.3, "PBEsol": 51.7, "LDA": 44.3, "HSE06": 82.2, "methods_agree_on_the_sign": "yes"}, "rock salt": {"r²SCAN+rVV10": 145.1, "r²SCAN": 187.1, "PBEsol": 69.5, "LDA": 48.6, "HSE06": 155.4, "methods_agree_on_the_sign": "yes"}, "zinc blende": {"r²SCAN+rVV10": 133.9, "r²SCAN": 132.3, "PBEsol": 123.9, "LDA": 128.7, "HSE06": 137.1, "methods_agree_on_the_sign": "yes"}}, "lowest_of_these": {"r²SCAN+rVV10": "wurtzite", "r²SCAN": "wurtzite", "PBEsol": "wurtzite", "LDA": "wurtzite", "HSE06": "wurtzite"}, "changes": {"from": "AlN with Sc on 25% of the cation sites, stress-free", "the layered hexagonal (held flat) phase's energy over the wurtzite phase's, in meV per formula unit": {"r²SCAN+rVV10": -28.1, "r²SCAN": -30.0, "PBEsol": -23.1, "LDA": -22.1, "HSE06": -27.5, "methods_agree_on_the_sign": "yes"}, "the rock salt phase's energy over the wurtzite phase's, in meV per formula unit": {"r²SCAN+rVV10": -12.6, "r²SCAN": -15.3, "PBEsol": -5.0, "LDA": -4.8, "HSE06": -4.9, "methods_agree_on_the_sign": "yes"}, "the zinc blende phase's energy over the wurtzite phase's, in meV per formula unit": {"r²SCAN+rVV10": 34.1, "r²SCAN": 33.4, "PBEsol": 30.5, "LDA": 32.2, "HSE06": 33.4, "methods_agree_on_the_sign": "yes"}, "the wurtzite phase's gap, in eV": {"r²SCAN+rVV10": -1.42, "r²SCAN": -1.44, "PBEsol": -1.3, "LDA": -1.21, "HSE06": -1.58, "methods_agree_on_the_sign": "yes"}, "the wurtzite phase's last filled and first empty levels, in eV": {"HSE06": [0.42, -1.16]}}, "phases": {"wurtzite": {"search": "PET-MAD relaxed 91 starts, of which 85 kept this phase, and r²SCAN+rVV10 refined 8.", "r²SCAN+rVV10": {"a_A": 3.277, "c_A": 4.961, "c_over_a": 1.514, "mean_u": 0.4036, "least_and_most_buckling_of_a_column_A": [0.06, 0.66], "volume_per_cation_site_A3": 23.07, "by_element": {"Al": {"coordination": 3.9, "bond_A": 1.899, "bader_charge_e": 2.49}, "Sc": {"coordination": 4.0, "bond_A": 2.091, "bader_charge_e": 1.89}, "Ca": {"coordination": 3.8, "bond_A": 2.293, "bader_charge_e": 1.43}, "N": {"coordination": 3.7, "bond_A": 1.937, "bader_charge_e": -2.32}}}, "r²SCAN": {"a_A": 3.28, "c_A": 4.98}, "PBEsol": {"a_A": 3.284, "c_A": 4.945}, "LDA": {"a_A": 3.259, "c_A": 4.893}, "gap_eV": {"r²SCAN+rVV10": 2.51, "r²SCAN": 2.53, "PBEsol": 2.13, "LDA": 2.19, "HSE06": 3.23}, "lowest_sites_found": [{"what": "anion vacancy", "bonded_sites": ["Al", "Al", "Al", "Ca"], "nearest_dopant_A": 2.0}]}, "layered hexagonal (held flat)": {"r²SCAN+rVV10": {"a_A": 3.441, "c_A": 4.298, "c_over_a": 1.249, "mean_u": 0.5, "least_and_most_buckling_of_a_column_A": [0.0, 0.0], "volume_per_cation_site_A3": 22.03, "by_element": {"Al": {"coordination": 4.4, "bond_A": 1.961, "bader_charge_e": 2.5}, "Sc": {"coordination": 4.8, "bond_A": 2.117, "bader_charge_e": 1.88}, "Ca": {"coordination": 4.5, "bond_A": 2.265, "bader_charge_e": 1.41}, "N": {"coordination": 4.3, "bond_A": 2.0, "bader_charge_e": -2.33}}}, "r²SCAN": {"a_A": 3.446, "c_A": 4.305}, "PBEsol": {"a_A": 3.447, "c_A": 4.289}, "LDA": {"a_A": 3.419, "c_A": 4.249}, "gap_eV": {"r²SCAN+rVV10": 1.74, "r²SCAN": 1.79, "PBEsol": 1.31, "LDA": 1.34, "HSE06": 2.41}, "last_filled_and_first_empty_levels'_shifts_from_the_wurtzite_phase_eV": {"HSE06": [0.83, 0.01]}}, "rock salt": {"search": "PET-MAD relaxed 91 starts, of which 91 kept this phase, and r²SCAN+rVV10 refined 4.", "r²SCAN+rVV10": {"a_A": 4.23, "volume_per_cation_site_A3": 18.92, "by_element": {"Al": {"coordination": 5.6, "bond_A": 2.053, "bader_charge_e": 2.52}, "Sc": {"coordination": 5.7, "bond_A": 2.169, "bader_charge_e": 1.89}, "Ca": {"coordination": 5.5, "bond_A": 2.279, "bader_charge_e": 1.37}, "N": {"coordination": 5.5, "bond_A": 2.083, "bader_charge_e": -2.33}}}, "r²SCAN": {"a_A": 4.237}, "PBEsol": {"a_A": 4.228}, "LDA": {"a_A": 4.192}, "gap_eV": {"r²SCAN+rVV10": 1.03, "r²SCAN": 1.12, "PBEsol": 0.59, "LDA": 0.58, "HSE06": 1.66}, "last_filled_and_first_empty_levels'_shifts_from_the_wurtzite_phase_eV": {"HSE06": [0.92, -0.66]}, "lowest_sites_found": [{"what": "anion vacancy", "bonded_sites": ["Al", "Al", "Al", "Al", "Ca", "Sc"], "nearest_dopant_A": 2.1}]}, "zinc blende": {"search": "PET-MAD relaxed 91 starts, of which 91 kept this phase, and r²SCAN+rVV10 refined 5.", "r²SCAN+rVV10": {"a_A": 4.535, "volume_per_cation_site_A3": 23.32, "by_element": {"Al": {"coordination": 4.0, "bond_A": 1.911, "bader_charge_e": 2.48}, "Sc": {"coordination": 3.9, "bond_A": 2.067, "bader_charge_e": 1.85}, "Ca": {"coordination": 3.3, "bond_A": 2.252, "bader_charge_e": 1.4}, "N": {"coordination": 3.8, "bond_A": 1.945, "bader_charge_e": -2.3}}}, "r²SCAN": {"a_A": 4.542}, "PBEsol": {"a_A": 4.539}, "LDA": {"a_A": 4.5}, "gap_eV": {"r²SCAN+rVV10": 1.46, "r²SCAN": 1.5, "PBEsol": 1.22, "LDA": 1.24, "HSE06": 2.19}, "last_filled_and_first_empty_levels'_shifts_from_the_wurtzite_phase_eV": {"HSE06": [-0.19, -1.24]}, "lowest_sites_found": [{"what": "anion vacancy", "bonded_sites": ["Ca", "Ca", "Sc", "Sc"], "nearest_dopant_A": 2.0}]}}, "r²SCAN+rVV10_structure_of_the_wurtzite_phase": {"cell_A": [[9.832, 0.0, 0.0], [0.0, 11.353, 0.0], [0.0, 0.0, 9.921]], "fractional_positions": {"Al": "0.9989 0.0023 0.0051; 0.1556 0.2446 0.0098; 0.9974 0.1594 0.2571; 0.1668 0.4028 0.2511; 0.9927 0.9971 0.5020; 0.1513 0.2515 0.5073; 0.9928 0.1610 0.7560; 0.2088 0.3925 0.7853; 0.0021 0.4976 0.0197; 0.1598 0.9225 0.2562; 0.9934 0.4929 0.4364; 0.1639 0.7507 0.5229; 0.9879 0.6930 0.7363; 0.1609 0.9248 0.7515; 0.3295 0.1736 0.2687; 0.5026 0.4082 0.2668; 0.5085 0.2440 0.5026; 0.3326 0.4942 0.0179; 0.4996 0.7588 0.0009; 0.5059 0.9229 0.2598; 0.5070 0.7530 0.5039; 0.4986 0.9155 0.7468; 0.8389 0.2383 0.0081; 0.6641 0.1594 0.2591; 0.6710 0.9972 0.5074; 0.8324 0.2411 0.5035; 0.6747 0.1611 0.7506; 0.8308 0.7577 0.9937; 0.8289 0.9242 0.2512; 0.6766 0.5045 0.5080; 0.8242 0.7536 0.5130; 0.6685 0.6833 0.7543; 0.8368 0.9251 0.7517", "Sc": "0.1581 0.7512 0.9786; 0.3232 0.0007 0.0126; 0.4949 0.2492 0.9984; 0.3290 0.9922 0.4806; 0.3286 0.1600 0.7327; 0.5047 0.4148 0.7251; 0.3340 0.6751 0.2362; 0.3238 0.4972 0.4823; 0.3399 0.6643 0.7485; 0.6685 0.9938 0.9910; 0.8245 0.4043 0.2234; 0.6661 0.6724 0.2408", "Ca": "0.0041 0.6952 0.2716; 0.8730 0.4173 0.7408; 0.6637 0.5039 0.9727", "N": "0.9990 0.0009 0.1983; 0.1620 0.2418 0.2007; 0.9987 0.1601 0.4475; 0.1485 0.4037 0.4405; 0.0005 0.0021 0.6920; 0.1414 0.2611 0.6998; 0.9993 0.1622 0.9483; 0.1634 0.4164 0.9631; 0.0126 0.4986 0.2202; 0.1802 0.7774 0.1775; 0.9965 0.6512 0.5105; 0.1407 0.9014 0.4453; 0.1581 0.7607 0.7156; 0.9774 0.6461 0.9240; 0.1525 0.9284 0.9376; 0.3310 0.0075 0.2358; 0.4978 0.2453 0.2173; 0.3265 0.1818 0.4647; 0.5152 0.4107 0.4655; 0.3297 0.9836 0.6914; 0.5143 0.2345 0.6930; 0.3131 0.1710 0.9439; 0.4636 0.4115 0.9279; 0.3331 0.4811 0.2147; 0.4990 0.7719 0.1906; 0.3302 0.6833 0.4610; 0.5175 0.9120 0.4487; 0.3110 0.4923 0.6888; 0.5106 0.7578 0.6920; 0.3449 0.6562 0.9657; 0.4863 0.9133 0.9360; 0.6630 0.0025 0.2025; 0.8303 0.2232 0.2005; 0.6681 0.1591 0.4498; 0.8336 0.4103 0.4624; 0.6671 0.9970 0.7028; 0.8345 0.2277 0.6907; 0.6783 0.1702 0.9406; 0.8593 0.3989 0.9902; 0.6473 0.4945 0.2062; 0.8260 0.7731 0.1799; 0.6703 0.6680 0.4541; 0.8322 0.9143 0.4464; 0.6740 0.5224 0.7032; 0.8267 0.7670 0.6988; 0.6639 0.7003 0.9423; 0.8524 0.9164 0.9388"}}, "run_times": ["one phase's search with PET-MAD, and its r²SCAN+rVV10 relaxations in our DFT code, 6 runs (95 atoms): 229 to 988 s each on 8 vCPUs (AMD EPYC, Intel Xeon).", "one route's r²SCAN+rVV10 relaxations and elastic bands in our DFT code, with starts and steps from PET-MAD (95 atoms): 1,025 s on 8 vCPUs (Intel Xeon).", "r²SCAN+rVV10 single points in our DFT code, with a search for lower electronic states and Bader charges (95 atoms): 737 s on 8 vCPUs (Intel Xeon).", "the phases, bands and saddle relaxed again in r²SCAN, in our DFT code, with steps from PET-MAD (95 atoms): 691 s on 8 vCPUs (Intel Xeon).", "r²SCAN single points in our DFT code, with a search for lower electronic states (95 atoms): 551 s on 8 vCPUs (Intel Xeon).", "the phases, bands and saddle relaxed again in PBEsol, in our DFT code, with steps from PET-MAD (95 atoms): 447 s on 8 vCPUs (Intel Xeon).", "PBEsol single points in our DFT code, with a search for lower electronic states (95 atoms): 106 s on 8 vCPUs (AMD EPYC).", "the phases, bands and saddle relaxed again in LDA, in our DFT code, with steps from PET-MAD (95 atoms): 508 s on 8 vCPUs (Intel Xeon).", "LDA single points in our DFT code, with a search for lower electronic states (95 atoms): 133 s on 8 vCPUs (AMD EPYC).", "HSE06 single points in our DFT code, with a search for lower electronic states (95 atoms): 1,750 s on 16 vCPUs (AMD EPYC)."]}